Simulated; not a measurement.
{"formula": "C13H10ClNO2", "space_group": "P-1", "property": "relaxed structure and formation energy", "method": {"name": "r²SCAN+rVV10", "program": "dft", "known_error": "On molecular and organic crystals with hydrogen in our tests, none with a Hubbard U, it put 14 formation energies 0.1 eV per atom below their measured enthalpies, and made volumes 5% too small, on average. Its competing phases and elements may have used any of our builds. Put on one zero, their energies agreed within 0.13 meV per atom in nine of ten, but about one magnetic run in fifty ended in another state."}, "notes": ["The hull is built from a list of measured and predicted phases of these elements, in the same method. Most of those were relaxed by a learned potential and then loosely by DFT, which in a few left the potential's cell as it was.", "The formation energy leaves out zero-point energy, which matters with so much hydrogen, and in our tests those of compounds rich in N–H bonds lay 0.06 to 0.19 eV per atom below their measured enthalpies.", "The cohesive energy is relative to free atoms, and not to free molecules.", "An organic compound can lie far above the hull and still keep, since its bonds change only over high barriers.", "The groups are judged by their atoms' distances, and leave out bonds to metals.", "A label such as C1 counts that element's sites, in the structure's order.", "The formation energy is relative to graphite, H₂ molecules, O₂ molecules, N₂ molecules and Cl₂ molecules.", "Our list of phases has no other structure of this formula, so none was compared.", "In a crystal of molecules, the gap in r²SCAN+rVV10 was typically 35 to 45% narrower than by G₀W₀ in our tests."], "structure": {"cell": {"a": 3.717, "b": 11.068, "c": 13.181, "alpha": 91.54, "beta": 90.27, "gamma": 98.1}, "sites": [["C", "2i", 0.0139, 0.0128, 0.2115], ["C", "2i", 0.0434, 0.4779, 0.7947], ["C", "2i", 0.0595, 0.9198, 0.2787], ["C", "2i", 0.0734, 0.2038, 0.7493], ["C", "2i", 0.1099, 0.4215, 0.7018], ["C", "2i", 0.1172, 0.6039, 0.8046], ["C", "2i", 0.1598, 0.0119, 0.8807], ["C", "2i", 0.2391, 0.4938, 0.6207], ["C", "2i", 0.2529, 0.2266, 0.8436], ["C", "2i", 0.2459, 0.9534, 0.3749], ["C", "2i", 0.2549, 0.6767, 0.7258], ["C", "2i", 0.2943, 0.1328, 0.9073], ["C", "2i", 0.3108, 0.6196, 0.6331], ["H", "2i", 0.0561, 0.7343, 0.3859], ["H", "2i", 0.0709, 0.5745, 0.1423], ["H", "2i", 0.12, 0.1058, 0.2339], ["H", "2i", 0.191, 0.9388, 0.9312], ["H", "2i", 0.2833, 0.4497, 0.5483], ["H", "2i", 0.3151, 0.7748, 0.7358], ["H", "2i", 0.3667, 0.3189, 0.8655], ["H", "2i", 0.4162, 0.6752, 0.5704], ["H", "2i", 0.4358, 0.1546, 0.979], ["H", "2i", 0.4994, 0.0852, 0.4559], ["O", "2i", 0.2867, 0.8784, 0.4417], ["O", "2i", 0.3708, 0.0702, 0.3881], ["N", "2i", 0.0338, 0.2956, 0.6845], ["Cl", "2i", 0.0213, 0.6722, 0.92]], "relaxed_in": "r²SCAN+rVV10", "before_relaxation": {"source": "a measured one from the Crystallography Open Database", "space_group": "P-1", "cell": {"a": 3.807, "b": 11.126, "c": 13.249, "alpha": 91.31, "beta": 90.82, "gamma": 97.69}, "sites": [["C", "2i", 0.0099, 0.0093, 0.2114], ["C", "2i", 0.0372, 0.4791, 0.7944], ["C", "2i", 0.0632, 0.9175, 0.2783], ["C", "2i", 0.0645, 0.2051, 0.7489], ["C", "2i", 0.1019, 0.4227, 0.7021], ["C", "2i", 0.1184, 0.6044, 0.8044], ["C", "2i", 0.1648, 0.0144, 0.8798], ["C", "2i", 0.2433, 0.4934, 0.6234], ["C", "2i", 0.2482, 0.2274, 0.8416], ["C", "2i", 0.2491, 0.9515, 0.3742], ["C", "2i", 0.2622, 0.6748, 0.7273], ["C", "2i", 0.2953, 0.135, 0.9052], ["C", "2i", 0.3213, 0.6185, 0.6361], ["H", "2i", 0.053, 0.739, 0.381], ["H", "2i", 0.0603, 0.5674, 0.151], ["H", "2i", 0.0979, 0.0909, 0.2297], ["H", "2i", 0.1961, 0.9508, 0.9243], ["H", "2i", 0.2867, 0.4559, 0.5605], ["H", "2i", 0.3195, 0.7601, 0.7365], ["H", "2i", 0.3421, 0.3083, 0.8607], ["H", "2i", 0.4162, 0.6658, 0.5816], ["H", "2i", 0.4188, 0.1532, 0.9677], ["H", "2i", 0.48, 0.082, 0.456], ["O", "2i", 0.2967, 0.8781, 0.4413], ["O", "2i", 0.3668, 0.0686, 0.3865], ["N", "2i", 0.0155, 0.2968, 0.6842], ["Cl", "2i", 0.0255, 0.6723, 0.9193]]}}, "values": {"formation_energy_eV_per_atom": -0.186, "energy_above_hull_meV_per_atom": 232, "cohesive_energy_eV_per_atom": 5.2, "band_gap_eV": 2.28, "gap_is_direct": false, "least_direct_gap_eV": 2.35, "density_g_per_cm3": 1.53, "volume_Å3_per_atom": 9.94, "magnetic_order": "none", "covalent_groups_of_non_metals_per_formula_unit": {"C13H10ClNO2": 1}, "dimensions_of_bonding": 0, "is_polar": false, "nearest_neighbours_Å": {"H–O": 1.01, "H–N": 1.02, "C–H": 1.08, "C–O": 1.25, "C–N": 1.37, "C–C": 1.38, "C–Cl": 1.74}, "neighbours": {"C1, C2, C7, C8, C9, C11, C12 and C13": "1 H at 1.08 to 1.09 Å and 2 C at 1.38 to 1.41 Å (C–C–C 118 to 122°)", "C3": "3 C (1 at 1.40, 1 at 1.43 and 1 at 1.46 Å)", "C4 and C5": "1 N at 1.37 to 1.40 Å and 2 C at 1.40 to 1.43 Å", "C6": "2 C at 1.38 and 1.39 Å (123° apart) and 1 Cl at 1.74 Å", "C10": "2 O at 1.25 and 1.32 Å (121° apart) and 1 C at 1.46 Å", "H1": "1 N at 1.02 Å, facing 1 O at 1.83 Å (N–H···O 136°)", "H2, H3, H4, H5, H6, H7, H8 and H9": "1 C at 1.08 to 1.09 Å", "H10": "1 O at 1.01 Å, facing 1 O at 1.58 Å (O–H···O 174°)", "O1": "1 C at 1.25 Å", "O2": "1 H at 1.01 Å and 1 C at 1.32 Å", "N": "1 H at 1.02 Å and 2 C at 1.37 and 1.40 Å (C–N–C 129°)", "Cl": "1 C at 1.74 Å"}, "lowest_mixture_of_other_formulas": [{"formula": "C", "share_of_atoms": 0.463}, {"formula": "H2O", "space_group": "R-3", "share_of_atoms": 0.222, "formation_energy_eV_per_atom": -1.067, "structure_is_from": "the Materials Project"}, {"formula": "NH4Cl", "space_group": "P-43m", "share_of_atoms": 0.222, "formation_energy_eV_per_atom": -0.706, "structure_is_from": "the Materials Project"}, {"formula": "CH4", "space_group": "I-43m", "share_of_atoms": 0.093, "formation_energy_eV_per_atom": -0.258, "structure_is_from": "the Materials Project"}], "energy_above_that_mixture_meV_per_atom": 232}, "measured": ["Measured at 85 K: a = 3.807 Å, b = 11.126 Å, c = 13.249 Å, α = 91.31°, β = 90.82° and γ = 97.69° (Crystal Growth & Design, 2015; COD 4513339). The relaxed volume is 3.5% smaller. In the measured cell, the relaxed fractional coordinates put every atom but H within 0.08 Å of its measured place, and every H within 0.19 Å. A measured place of H is often rough, above all where it was found with X-rays, which hardly see H and put it too near the atom that it is bonded to."], "notes_on_the_results": {"notes": ["DFT reaches this structure both by itself and after a learned potential has taken the relaxation's first steps. No distortion of lower symmetry was looked for, except any that an order of spins or orbitals brings, so the crystal may be unstable against one.", "The strongest bonds, judged by their lengths, form separate C₁₃H₁₀O₂NCl groups, and the shortest contact between those is H–O at 1.58 Å. Between atoms other than H it is O–O at 2.58 Å.", "No moments survive from a start with parallel spins.", "The band gap is indirect, from the zone-boundary point k = (0, 0.5, −0.5) to the zone-boundary point k = (0.5, −0.5, 0.5). The least direct gap lies at a point near k = (0, 0.25, 0.07). Here k is in the reciprocal axes of the conventional cell."]}, "run_times": {"relaxation_and_ground_state": ["The learned potential PET-MAD, first guess at the structure, which DFT may not use (54 atoms): 34 s on 4 vCPUs (AMD EPYC).", "r²SCAN+rVV10 single point, 2 runs (54 atoms, spin-polarised): 14 s (16 k-points) and 15 s (20 k-points) on 16 vCPUs (AMD EPYC).", "r²SCAN+rVV10 relaxation, 5 runs (54 atoms): from 8 s (20 k-points, 2 steps) to 40 s (16 k-points, 14 steps) on 16 vCPUs, summing to 1.9 min.", "r²SCAN+rVV10 single point with band energies, 2 runs (54 atoms, 20 k-points): 19 s (bands at 75 k-points) and 22 s (bands at 86 k-points) on 16 vCPUs (AMD EPYC).", "Together these used 51 vCPU-minutes."]}}